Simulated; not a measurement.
{"formula": "Al2Te2BrCl", "space_group": "Cm", "property": "band gap", "method": {"name": "HSE06, without phonons or spin–orbit coupling, but for the values that name the coupling", "program": "dft", "known_error": "In our tests on 150 semiconductors to which it gave 1 to 4 eV, HSE06 missed the measured gap by 0.3 eV on average, and was up to about 1 eV too narrow in ionic ones."}, "notes": ["The change that spin–orbit coupling makes to the gap is from HSE06 made self-consistent with it.", "In our tests on 16 gaps under 4 eV, HSE06 with the coupling was 0.2 eV narrower than measured on average, and it can be 1 eV narrower in an ionic crystal.", "Coordinates of k are in the reciprocal axes of the conventional cell."], "caution": "The crystal's structure or ground state is in some doubt; see the notes after the results.", "values": {"band_gap_eV": 2.92, "gap_type": "indirect", "valence_top_at": "Γ", "conduction_bottom_at": "zone-boundary point k = (0, 0, 0.5)", "least_direct_gap_eV": 3.1, "least_direct_gap_at": "zone-boundary point k = (0, 0, 0.5)", "band_gap_with_spin_orbit_eV": 2.71, "least_direct_gap_with_spin_orbit_eV": 2.97}, "structure": {"cell": {"a": 15.067, "b": 4.053, "c": 6.277, "beta": 92.32}, "sites": [["Al", "2a", 0, 0, 0], ["Al", "2a", 0.3315, 0, 0.0796], ["Te", "2a", 0.4938, 0, 0.2709], ["Te", "2a", 0.838, 0, 0.8087], ["Br", "2a", 0.1094, 0, 0.7624], ["Cl", "2a", 0.2299, 0, 0.3016]], "relaxed_in": "r²SCAN+rVV10", "starting_structure": "a calculated one from the Open Quantum Materials Database"}, "ground_state": {"method": "r²SCAN+rVV10", "program": "dft", "energy_above_hull_meV_per_atom": 20, "band_gap_eV": 2.56, "band_gap_with_spin_orbit_eV": 2.36, "magnetic_order": "none"}, "notes_on_the_results": {"notes": ["The remaining notes are on the crystal's structure and ground state.", "The crystal's relaxation moved far from the starting structure."]}, "run_times": {"this_property": ["HSE06 single point (6 atoms, 48 k-points): 5 s on 16 vCPUs (AMD EPYC).", "HSE06 single point with band energies (6 atoms, 25 k-points, bands at 1 k-point): 4 s on 16 vCPUs (AMD EPYC).", "HSE06+SOC single point with band energies (6 atoms, 25 k-points, bands at 1 k-point): 17 s on 16 vCPUs (AMD EPYC).", "Together these used 6.9 vCPU-minutes."]}}